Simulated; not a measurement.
{"formula": "Rb2TmYTe4", "space_group": "P2/m", "property": "Bader charges", "method": {"name": "r²SCAN+rVV10, with Bader's analysis of the density", "program": "our DFT code", "known_error": "In our tests on ten compounds of lanthanides with 4f in the core, our DFT code's charge on the lanthanide was 0.03 to 0.08 e higher than VASP's, and no other element's differed by more."}, "notes": ["A Bader charge is not an oxidation state: in a salt it's usually smaller, and in an alloy it also counts how the atoms share the space.", "Our own script averages the atoms' charges, and gives any maximum of the density on a bond between two like atoms of a non-metal or metalloid to those atoms.", "The values leave out spin–orbit coupling.", "The remaining notes are on the crystal's structure and ground state.", "Tm is calculated as trivalent, with its 4f electrons held in the core, so their moment and levels are left out. Its PAW file is pslibrary's, regenerated with an added f projector that was set by agreement with VASP.", "Tm's empty 4f level may really lie below the conduction band, and narrow the gap.", "The ground state leaves out spin–orbit coupling, which may narrow its gap.", "The gap in r²SCAN+rVV10 is typically 20 to 30% too narrow, by our tests."], "values": {"mean_charges_e": {"Rb": 0.77, "Tm": 1.82, "Y": 1.89, "Te": -1.31}, "mean_basin_volumes_Å3": {"Rb": 29.5, "Tm": 16.8, "Y": 16.6, "Te": 49.5}}, "structure": {"cell": {"a": 7.724, "b": 4.458, "c": 8.814, "beta": 106.98}, "sites": [["Rb", "1a", 0, 0, 0], ["Rb", "1e", 0.5, 0.5, 0], ["Tm", "1f", 0, 0.5, 0.5], ["Y", "1g", 0.5, 0, 0.5], ["Te", "2m", 0.23, 0, 0.6997], ["Te", "2n", 0.263, 0.5, 0.2987]], "relaxed_in": "r²SCAN+rVV10", "starting_structure": "a calculated one from the Alexandria database"}, "ground_state": {"method": "r²SCAN+rVV10", "program": "our DFT code", "energy_above_hull_meV_per_atom": 0, "magnetic_order_without_4f_moments": "none"}, "run_times": {"this_property": ["Our DFT code, r²SCAN+rVV10 single point with Bader charges (8 atoms, 140 k-points): 27 s on 4 vCPUs (Intel Xeon)."]}}